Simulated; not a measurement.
{"formula": "Ru2GeSi", "space_group": "P4/mmm", "property": "plasma frequency and Fermi velocity", "method": {"name": "r²SCAN", "program": "The DFT code and BoltzTraP2 26.3.1", "known_error": "In our tests on 28 metals, its plasma frequencies missed the measured ones by 13% in the median and were mostly too high, most of all in the magnets Fe and FeSn, at 1.7 and 2.6 times the measured."}, "notes": ["BoltzTraP2 interpolated the bands from 16368 irreducible k-points. The sums over the Fermi surface are at 300 K, without spin–orbit coupling. The plasma frequency is Drude's, unscreened. All electrons are taken to have one mean free path λ, which isn't calculated. Correlations that make electrons heavier are left out."], "structure": {"cell": {"a": 4.191, "c": 2.962}, "sites": [["Ru", "2e", 0, 0.5, 0.5], ["Ge", "1a", 0, 0, 0], ["Si", "1c", 0.5, 0.5, 0]], "relaxed_in": "r²SCAN", "starting_structure": "a calculated one from the Alexandria database"}, "values": {"plasma_frequency_eV": 6.23, "rms_fermi_velocity_1e5_m_per_s": 11.5, "resistivity_times_mean_free_path_1e-16_ohm_m2": 15.0, "lowest_plasma_frequency_eV": 6.21, "highest_plasma_frequency_eV": 6.25, "resistivity_times_mean_free_path_along_best_axis_1e-16_ohm_m2": 14.9, "resistivity_times_mean_free_path_along_worst_axis_1e-16_ohm_m2": 15.0}, "ground_state": {"method": "r²SCAN", "program": "dft", "energy_above_hull_meV_per_atom": 61, "magnetic_order": "none"}, "notes_on_the_results": {"notes": ["The plasma frequency is 6.21 eV in the ab plane and 6.25 along c, with a root mean square of 6.23. On their own k-mesh, these sums have 0.15 states per eV and atom at the Fermi level.", "The resistivity times λ is 15.0 × 10⁻¹⁶ Ω m² in the ab plane and 14.9 along c, with a harmonic mean of 15.0."]}, "run_times": {"this_property": ["r²SCAN single point with band energies, 8 runs (4 atoms, 882 k-points): from 6 s (bands at 150 k-points) to 15 s (bands at 858 k-points) on 4 vCPUs (Intel Xeon), summing to 85 s.", "r²SCAN single point with band energies, 9 runs (4 atoms, 882 k-points): from 5 s to 18 s (both of those: bands at 2,728 k-points) on 16 vCPUs, summing to 1.7 min.", "BoltzTraP2, band interpolation and Boltzmann transport, 4 runs (4 atoms, 3 bands): from 7 s (150 irreducible k-points) to 37 s (2,238 irreducible k-points) on 4 vCPUs (AMD EPYC), summing to 63 s.", "BoltzTraP2, band interpolation and Boltzmann transport, 2 runs (4 atoms, 3 bands): 3.3 min (5,984 irreducible k-points) and 25 min (16,368 irreducible k-points) on 32 vCPUs.", "Together these used 16 vCPU-hours."]}}